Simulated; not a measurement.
{"formula": "LaSiBO5", "space_group": "P3_1", "property": "point defect", "of": {"defect": "N on O's site", "site": ["O", "3a", 0.3324, 0.1414, 0.3137]}, "method": {"name": "HSE06 supercell at one k-point, with the atoms held where r²SCAN left them after a search in PBEsol, and corrected for its size", "program": "VASP 6.6.1, with our DFT code for the band gap and the permittivities, and pydefect 0.10.1 for the correction"}, "notes": ["Charges from +1 to −1 were calculated, in a supercell of 72 atoms whose images lie 9.6 Å apart. There, at one mean-value k-point, away from Γ, VASP relaxed eleven defect structures with PBEsol, and then, with r²SCAN, the best at each charge that the defect held. A relaxation stops, often at its first step in the second functional, once it is predicted to gain under 4 meV more in the first or 8 meV in the second, and that gain is counted. One that runs out of steps may have up to 50 meV left. The size correction (after Kumagai and Oba) uses a static permittivity of 10.4 to 11.8 by axis. Of three sites it is on the one that is lowest at a charge of −1, by 0.58 and 0.82 eV in PBEsol. Its other charges were started only there, and on another site its levels may differ. Of the five sites that O has, only three were calculated.", "Only the nearest neighbours are listed, so longer bonds may be left out.", "The remaining notes are on the crystal's structure and ground state.", "The gap in r²SCAN is typically 20 to 30% too narrow, by our tests."], "caution": "Some of these results are doubtful; see the notes after them.", "values": {"host_band_gap_eV": 7.18, "stable_charges": [1, 0, -1], "transition_levels": [{"charges": "+1/0", "above_valence_band_eV": 0.63, "below_conduction_band_eV": 6.55}, {"charges": "0/-1", "above_valence_band_eV": 1.89, "below_conduction_band_eV": 5.29}]}, "structure": {"cell": {"a": 6.89, "c": 6.738}, "sites": [["La", "3a", -0.0008, 0.4093, 0], ["Si", "3a", -0.002, 0.4135, 0.5016], ["B", "3a", 0.1011, 0.1133, 0.3123], ["O", "3a", -0.0513, 0.9476, 0.4518], ["O", "3a", 0.1348, 0.6068, 0.6611], ["O", "3a", 0.1532, 0.3465, 0.361], ["O", "3a", 0.3324, 0.1414, 0.3137], ["O", "3a", 0.5458, 0.3987, 0.6716]], "relaxed_in": "r²SCAN", "starting_structure": "a measured one from the Crystallography Open Database"}, "ground_state": {"method": "r²SCAN", "program": "our DFT code", "energy_above_hull_meV_per_atom": 0, "magnetic_order": "none"}, "notes_on_the_results": {"notes": ["VASP then ran HSE06 on three of the defect's structures and on the perfect cell, with the atoms held. Those are the states that were stable in r²SCAN or might become so, and the hybrid hasn't tested any other charge. The valence-band top is the perfect cell's highest level, moved by r²SCAN's step from its k-point to the true top, and the gap of 7.2 eV is HSE06's by our DFT code.", "As the Fermi level rises through the gap, the defect's charge goes from +1 to 0, then −1. (+1/0) lies 0.63 eV above the valence-band top and 6.55 eV below the conduction-band bottom. (0/−1) lies 1.89 eV above the valence-band top and 5.29 eV below the conduction-band bottom.", "Counting from the valence-band top, the study from r²SCAN's energies, in the same gap, has (+1/0) at 0.45 eV; (0/−1) at 1.97 eV.", "At a charge of −1, it has 1 B at 1.49 Å and 1 Si at 1.68 Å, where O had 1 B at 1.51 Å and 1 Si at 1.66 Å. At a charge of 0, with one unpaired electron and 70% of the atoms' spin on one N, it has 1 B at 1.53 Å and 1 Si at 1.72 Å, where O had 1 B at 1.51 Å and 1 Si at 1.66 Å. At a charge of +1, it has 1 B at 1.62 Å, 1 O at 1.69 Å and 1 Si at 1.72 Å, where O had 1 B at 1.51 Å and 1 Si at 1.66 Å, and one O atom has moved 0.8 Å towards the defect's site.", "Much of the conduction-band bottom lies on La, whose 4f levels r²SCAN misplaces, so the defect's levels are less sure than usual.", "In the study in r²SCAN, the last hole at a charge of +1 is bound hardly more deeply, if at all, than one that traps itself in the perfect crystal, which gains 0.99 eV with its self-interaction avoided. So it may belong or pass to the host, and that charge may not be stable. HSE06 often makes so wide a gap too narrow, by a few tenths of an eV or, in the widest, by over 2 eV, so levels may lie further from one edge or both than is given, and one just inside the true gap may be missed.", "The remaining notes are on the crystal's structure and ground state.", "The crystal's relaxation moved far from the starting structure."], "on_the_method": {"known_error": "Only two deep acceptors' levels were checked, which were 0.06 and 0.13 eV deeper than measured."}}, "run_times": {"this_property": ["Our DFT code, r²SCAN single point (24 atoms, 4×4×4 k-mesh): 14 s on 4 vCPUs (AMD EPYC).", "Our DFT code, HSE06 single point with band energies (24 atoms, 18 k-points, bands at 6 k-points): 1.7 min on 16 vCPUs (AMD EPYC).", "Our DFT code, r²SCAN single point with band energies (24 atoms, 81 k-points, bands at 4 k-points): 20 s on 4 vCPUs (AMD EPYC).", "Our DFT code, r²SCAN DFPT Γ-point phonons, permittivity and Born charges with their ground state (24 atoms, 4×4×4 k-mesh, further k-points of its own for the field's response): 64 s on 16 vCPUs (AMD EPYC).", "pydefect, finite-size charge corrections, 12 runs: 2 to 3 s each on 4 vCPUs, summing to 29 s.", "Its runs, timed or not, include those on the perfect crystal, and the semilocal search for the defect's structures."]}}